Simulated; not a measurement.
{"formula": "MgNi2Sn4", "space_group": "R-3m", "property": "relaxed structure and formation energy", "method": {"name": "r²SCAN", "program": "dft", "known_error": "On alloys and other crystals with few anions or none in our tests, it missed measured formation enthalpies by 0.05 eV per atom and volumes by 1.5% on average. Its competing phases and elements may have used any of our builds. Put on one zero, their energies agreed within 0.13 meV per atom in nine of ten, but about one magnetic run in fifty ended in another state."}, "notes": ["A learned potential took the relaxation's first steps, and DFT finished it. No distortion of lower symmetry was looked for, except any that an order of spins or orbitals brings, so the crystal may be unstable against one.", "The values with spin–orbit coupling rest on a further run, with no atom moved. All the others leave it out.", "The hull is built from a list of measured and predicted phases of these elements, in the same method. Most of those were relaxed by a learned potential and then loosely by DFT, which in a few left the potential's cell as it was.", "In our tests the cohesive energies of 22 transition metals missed by 0.4 eV per atom on average, and a compound carries its elements' errors in proportion.", "The states at the Fermi level are averaged over about 0.1 eV.", "A label such as Sn1 counts that element's sites, in the structure's order.", "The formation energy is relative to hcp Mg, ferromagnetic fcc Ni and grey Sn.", "Our list of phases has no other structure of this formula, so none was compared.", "r²SCAN puts grey tin, the reference for Sn, about 0.1 eV per atom too far below white tin, the metal (against the real difference in Mehl et al., arXiv:2010.07168). So a metal's formation energy can be about 0.1 eV too high for each Sn atom, as our fit to measured intermetallics also finds, with a wide scatter. That changes its energy above the hull only where elemental Sn is a competing phase."], "values": {"formation_energy_eV_per_atom": -0.174, "energy_above_hull_meV_per_atom": 4, "cohesive_energy_eV_per_atom": 3.61, "band_gap_eV": 0.0, "states_at_fermi_level_per_eV_per_atom": 0.33, "unenhanced_sommerfeld_coefficient_mJ_per_K2_per_mol_of_atoms": 0.78, "density_g_per_cm3": 7.13, "volume_Å3_per_atom": 20.5, "magnetic_order": "none", "formation_energy_with_spin_orbit_eV_per_atom": -0.172, "band_gap_with_spin_orbit_eV": 0.0, "states_at_fermi_level_with_spin_orbit_per_eV_per_atom": 0.33, "dimensions_of_bonding": 3, "is_polar": false, "nearest_neighbours_Å": {"Ni–Sn": 2.61, "Mg–Ni": 2.75}, "neighbours": {"Mg": "2 Ni at 2.75 Å and 6 Sn at 3.00 Å", "Ni": "7 Sn (3 at 2.61, 3 at 2.68 and 1 at 2.71 Å) and 1 Mg at 2.75 Å", "Sn1": "4 Ni (3 at 2.61 and 1 at 2.71 Å) and 6 Sn (3 at 3.09 and 3 at 3.11 Å)", "Sn2": "3 Ni at 2.68 Å, 3 Mg at 3.00 Å and 3 Sn at 3.11 Å"}, "lowest_mixture_of_other_formulas": [{"formula": "MgNiSn", "space_group": "Pnma", "share_of_atoms": 0.429, "formation_energy_eV_per_atom": -0.274, "structure_is_from": "Alexandria"}, {"formula": "NiSn", "space_group": "P6_3/mmc", "share_of_atoms": 0.286, "formation_energy_eV_per_atom": -0.21}, {"formula": "Sn", "share_of_atoms": 0.286}], "energy_above_that_mixture_meV_per_atom": 4}, "structure": {"cell": {"a": 4.278, "c": 27.165}, "sites": [["Mg", "3a", 0, 0, 0], ["Ni", "6c", 0, 0, 0.1012], ["Sn", "6c", 0, 0, 0.201], ["Sn", "6c", 0, 0, 0.3962]], "relaxed_in": "r²SCAN", "before_relaxation": {"source": "a calculated one from the Open Quantum Materials Database", "space_group": "R-3m", "cell": {"a": 4.334, "c": 27.14}, "sites": [["Mg", "3a", 0, 0, 0], ["Ni", "6c", 0, 0, 0.1008], ["Sn", "6c", 0, 0, 0.2012], ["Sn", "6c", 0, 0, 0.3957]]}}, "notes_on_the_results": {"notes": ["The relaxed crystal is itself among the listed phases, one from OQMD.", "No lower state came from starting with parallel spins."]}, "run_times": {"relaxation_and_ground_state": ["The learned potential PET-OMat, first guess at the structure, which DFT may not use (7 atoms): 9 s on 4 vCPUs (AMD EPYC).", "r²SCAN single point, 5 runs (7 atoms): from 6 s (256 k-points, light settings) to 12 s (722 k-points) on 4 vCPUs (AMD EPYC), summing to 48 s.", "r²SCAN relaxation (7 atoms, 338 k-points, 5 steps): 11 s on 4 vCPUs (AMD EPYC).", "r²SCAN relaxation (7 atoms, 722 k-points, 4 steps): 6 s on 16 vCPUs (AMD EPYC).", "r²SCAN single point with band energies (7 atoms, 392 k-points, bands at 156 k-points): 19 s on 4 vCPUs (AMD EPYC).", "r²SCAN single point with density of states (7 atoms, 196 k-points, 1,568-point k-mesh for the density of states): 13 s on 4 vCPUs (AMD EPYC).", "r²SCAN+SOC single point with density of states (7 atoms, 196 k-points, 1,568-point k-mesh for the density of states): 20 s on 16 vCPUs (AMD EPYC).", "Together these used 14 vCPU-minutes."]}}